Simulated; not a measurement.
{"formula": "RbHgF3", "space_group": "Pm-3m", "property": "Seebeck coefficient against doping and temperature", "of": {"carriers": "electrons"}, "method": {"name": "Boltzmann equation at a constant relaxation time, on HSE06's bands with spin–orbit coupling, as our own script fitted them to its levels and r²SCAN's", "program": "The DFT code and BoltzTraP2 26.3.1", "known_error": "In our only tests with gaps over 1 eV in r²SCAN, on three oxides and TiCoSb, whose gaps reach 2.2 eV, it fell short of all 14 measured coefficients, typically by a third."}, "notes": ["BoltzTraP2 interpolated the bands from 174 k-points that symmetry leaves distinct, and misses further points near the edges by about 1 meV.", "Each mass is that of one parabolic band with as many electrons and the same conductivity or Seebeck coefficient.", "While one sign of carrier conducts, the coefficient depends on how the relaxation time changes with energy, and not on its length. The second set of values has scattering in proportion to the density of states, which in doped crystals missed measurements by more, nearly always falling short, and sometimes had the wrong sign.", "The highest power factor is sought among the dopings of 10¹⁷ to 10²¹ per cm³ that give the coefficient the carriers' own sign, and leave the Fermi level within 0.5 eV of the gap.", "Doping only moves the Fermi level in the static crystal's bands, which is crude at 10²¹ per cm³. Phonon drag and polarons are left out, and whether the crystal can be so doped or so heated isn't calculated.", "The remaining notes are on the crystal's structure and ground state.", "A real form can lie above another if it is made at high pressure or temperature. DFT can also misrank two forms, as r²SCAN puts rutile above anatase, and hcp Co above bcc.", "The gap of a halide in r²SCAN is typically 25 to 35% too narrow, by our tests.", "With spin–orbit coupling a gap in r²SCAN is usually too narrow, so it needn't be nearer the real one than the gap without."], "caution": "Some of these results are doubtful; see the notes after them.", "structure": {"cell": {"a": 4.539}, "sites": [["Rb", "1a", 0, 0, 0], ["Hg", "1b", 0.5, 0.5, 0.5], ["F", "3c", 0, 0.5, 0.5]], "relaxed_in": "r²SCAN", "starting_structure": "a measured one from the Crystallography Open Database"}, "values": {"net_doping_per_cm3": [1e+18, 1e+19, 1e+20, 1e+21], "seebeck_coefficient_microvolt_per_K": {"300 K": [-369, -182, -53, null], "600 K": [-458, -264, -99, null], "900 K": [-511, -315, -137, null]}, "seebeck_coefficient_with_scattering_by_density_of_states_microvolt_per_K": {"300 K": [-320, -142, -34, null], "600 K": [-411, -220, -69, null], "900 K": [-464, -269, -100, null]}, "conductivity_over_relaxation_time_1e18_per_ohm_m_s": {"300 K": [0.074, 0.73, 7.1, null], "600 K": [0.072, 0.72, 7.0, null], "900 K": [0.071, 0.71, 7.0, null]}, "fermi_level_above_the_conduction_band_bottom_eV": {"300 K": [-0.04, 0.03, 0.2, null], "600 K": [-0.14, -0.02, 0.19, null], "900 K": [-0.27, -0.08, 0.17, null]}, "conductivity_mass_in_electron_masses": {"300 K": [0.38, 0.38, 0.4, null], "600 K": [0.39, 0.39, 0.4, null], "900 K": [0.4, 0.4, 0.4, null]}, "seebeck_mass_in_electron_masses": {"300 K": [0.38, 0.38, 0.38, null], "600 K": [0.38, 0.38, 0.39, null], "900 K": [0.38, 0.38, 0.39, null]}, "highest_power_factor_over_relaxation_time_1e10_W_per_m_K2_s": {"300 K": 2.6, "600 K": 7.2, "900 K": 13}, "doping_at_that_power_factor_per_cm3": {"300 K": 2e+19, "600 K": 6e+19, "900 K": 1e+20}, "seebeck_coefficient_at_that_power_factor_microvolt_per_K": {"300 K": -131, "600 K": -132, "900 K": -132}, "gap_of_these_bands_eV": 2.21}, "ground_state": {"method": "r²SCAN", "program": "dft", "energy_above_hull_meV_per_atom": 11, "magnetic_order": "none"}, "notes_on_the_results": {"notes": ["The bands are r²SCAN's, corrected by a fit to HSE06's own levels at 42 k-points. Near the edges the fit misses a point that is left out of it by about 1 meV, on average.", "The bands have a gap of 2.21 eV, against a gap of 1.01 eV in r²SCAN with spin–orbit coupling.", "Within 0.3 eV of their bottom, the conduction bands have minima at Γ (one valley).", "A null Seebeck coefficient at one doping is where the Fermi level would lie over 0.5 eV beyond the gap, which wasn't calculated.", "The remaining notes are on the crystal's structure and ground state.", "The crystal lies 11 meV per atom above another structure of this formula, one built by analogy with a form of KCdF₃, in space group Pnma."]}, "run_times": {"this_property": ["r²SCAN+SOC single point with band energies, 3 runs (5 atoms, 5×5×5 k-mesh): from 4 s (bands at 2 k-points) to 10 s (bands at 28 k-points) on 4 vCPUs, summing to 20 s.", "r²SCAN+SOC single point with band energies, 2 runs (5 atoms, 5×5×5 k-mesh): 5 s (bands at 96 k-points) and 8 s (bands at 88 k-points) on 16 vCPUs (AMD EPYC).", "Gaussian-process model of a hybrid's correction to the bands, 3 runs: 1 s each on 4 vCPUs (Intel Xeon), summing to 3 s.", "HSE06+SOC single point with band energies, 2 runs (5 atoms, 5×5×5 k-mesh, light settings): 30 s (bands at 14 k-points) and 52 s (bands at 18 k-points) on 16 vCPUs (AMD EPYC).", "BoltzTraP2, band interpolation and Boltzmann transport (5 atoms, 3 bands, 174 irreducible k-points): 4 s on 4 vCPUs (Intel Xeon).", "BoltzTraP2, band interpolation and search for valleys (5 atoms, 3 bands, 174 irreducible k-points): 2 s on 4 vCPUs (Intel Xeon).", "Together these used 27 vCPU-minutes."]}}